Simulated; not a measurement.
{"formula": "C5H9N2O8Tb", "space_group": "C222_1", "property": "large polarons", "method": {"name": "r²SCAN+rVV10, by Fröhlich's model and Feynman's solution of it, from the band masses, the Born charges and the vibrations at Γ, with the response to a field in r²SCAN", "program": "our DFT code", "known_error": "In our tests on six simple semiconductors and halides, the electrons' coupling lay within 20% of the value that follows from measurements in five (listed by Devreese, arXiv:cond-mat/0004497) and was half of it in CuCl (whose measured phonon we took from memory), and holes, edges of d or f bands and compounds of Pb, Bi or Po weren't tested; none of those tests used our PAW files with 4f in the core."}, "notes": ["With 4f held in the core, the band edges are those of the other electrons, and the real crystal may have a 4f level between them.", "Masses are in electron masses, at the polar phonons' energy from each band edge, and α is the Fröhlich coupling. The model leaves out short-range forces, which can trap a carrier whatever its α.", "Here k is in the reciprocal vectors of the cell that is given.", "The remaining notes are on the crystal's structure and ground state.", "Tb is calculated as trivalent, with its 4f electrons held in the core, so their moment and levels are left out. Its PAW file is pslibrary's, regenerated with an added f projector that was set by agreement with VASP.", "Tb's filled 4f level can really lie above the anions' bands, and narrow the gap greatly.", "The gap in r²SCAN+rVV10 is usually too narrow, unless a real 4f level lies inside it."], "caution": "Some of these results are doubtful; see the notes after them.", "values": {"electron_frohlich_coupling": null, "electron_polaron_binding_meV": null, "electron_polaron_mass_m_e": null, "hole_frohlich_coupling": 10.5, "hole_polaron_binding_meV": null, "hole_polaron_mass_m_e": null, "mean_longitudinal_polar_phonon_meV": 44}, "structure": {"cell": {"a": 6.628, "b": 18.475, "c": 8.387}, "sites": [["N", "8c", 0.1399, 0.0603, 0.3333], ["H", "4a", 0.2571, 0, 0], ["H", "4b", 0, 0.1521, 0.25], ["H", "4b", 0, 0.8137, 0.25], ["H", "8c", 0.1583, 0.0055, 0.3276], ["H", "8c", 0.1915, 0.2104, 0.0482], ["H", "8c", 0.2365, 0.091, 0.3996], ["Tb", "4b", 0, 0.3568, 0.25], ["C", "4a", 0.4237, 0, 0], ["C", "4b", 0, 0.0932, 0.25], ["C", "4b", 0, 0.8733, 0.25], ["C", "8c", 0.2282, 0.2567, 0.97], ["O", "8c", 0.0142, 0.4495, 0.0692], ["O", "8c", 0.1649, 0.095, 0.7742], ["O", "8c", 0.1751, 0.3185, 0.0158], ["O", "8c", 0.1796, 0.2557, 0.3423]], "relaxed_in": "r²SCAN+rVV10", "starting_structure": "a measured one from the Crystallography Open Database"}, "ground_state": {"method": "r²SCAN+rVV10", "program": "our DFT code", "energy_above_hull_meV_per_atom": 127, "magnetic_order_without_4f_moments": "none"}, "notes_on_the_results": {"notes": ["ε∞ is 2.48 and ε₀ is 5.93, and 1/ε∞ − 1/ε₀, as a mean over directions, is 0.235. The longitudinal polar modes that screen most lie between 21 and 206 meV. One mean stands for them only roughly.", "Electrons, at the zone-boundary point k = (0.5, 0.5, 0): the conductivity mass is 6.2, and α uses ⟨√m⟩² = 8.2, over 2 bands. Summed over the polar modes, α is 12.55, and with a mean phonon of 45 meV the length √(ħ/2mω) is 3.2 Å. The polaron is bound by 879 meV, and its mass is 5900. With the band's anisotropy, the coupling adds to the polaron's mass, to first order, as α = 18.70 would in a round band. The bands' mixing, which is left out, would make the polaron heavier. By direction and band, the masses run from about 1.7 to 320 or more, so one mass stands for them only roughly. The polaron's binding and mass are unsure, since so strongly coupled a carrier may well trap itself and hop, which a large polaron's model doesn't describe. None of these numbers for the electrons counts as a value, since in some directions their band turns back short of the energy at which its mass is fitted, so that the fitted masses jump from one direction to the next.", "Holes, at Γ: the conductivity mass is 5.4, and α uses ⟨√m⟩² = 5.4. Summed over the polar modes, α is 10.52, and with a mean phonon of 44 meV the length √(ħ/2mω) is 4.0 Å. The polaron is bound by 639 meV, and its mass is 1300. With the band's anisotropy, the coupling adds to the polaron's mass, to first order, as α = 14.58 would in a round band. By direction and band, the masses run from about 1.7 to 21 or more, so one mass stands for them only roughly. The polaron's binding and mass count as no value, since so strongly coupled a carrier may well trap itself and hop, which a large polaron's model doesn't describe. Many carriers would lie further from the edge than the band was followed, so the conductivity mass and the polaron's mass are rough.", "Each band within 0.12 eV of an edge is calculated out to 0.4 Å⁻¹ from it, and interpolated smoothly between the calculated directions. The conductivity mass is from the carriers' mean squared speed in those bands, by Boltzmann's weights. Their kT is set to two fifths of the phonons' energy, so that a parabolic band's current would be carried at that energy.", "For the coupling and the range of masses, a band is taken as a parabola in each direction, which understates α and the polaron's mass where it flattens further out. Where it doesn't reach the phonons' energy, the parabola is fitted where it comes nearest to that, and is rough. In the coupling, a split-off band counts by its Boltzmann factor at 300 K, or is left out if it's over 0.04 eV away and flat in some direction. A polaron's mass is the conductivity mass times the factor that Feynman's whole solution gives for the ellipsoid that best fits its band.", "The lowest vibration at Γ, at 27 cm⁻¹, is too near zero to tell whether the crystal would distort.", "The stiffness against its softest strain is too small, or too uncertain, to tell whether the structure is mechanically stable."]}, "run_times": {"this_property": ["Our DFT code, r²SCAN+rVV10 finite-difference Γ-point phonons with their ground state (50 atoms, 24 k-points): 2.2 h on 16 vCPUs (Intel Xeon).", "Our DFT code, r²SCAN DFPT permittivity and Born charges with their ground state (50 atoms, 24 k-points): 4.5 min on 16 vCPUs (Intel Xeon).", "Our DFT code, r²SCAN+rVV10 single point with band energies, 2 runs (50 atoms, 24 k-points): 24 s (bands at 91 k-points) and 62 s (bands at 56 k-points) on 16 vCPUs.", "Together these used 37 vCPU-hours."]}}